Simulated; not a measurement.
{"formula": "BiPdSbO6", "space_group": "P-31c", "property": "refractive index and optical absorption", "method": {"name": "r²SCAN by independent particles, moved to HSE06's gap, without excitons, local fields, phonons or spin–orbit coupling", "program": "dft", "known_error": "In our tests on 54 crystals with direct gaps over 1.2 eV, it missed the refractive index measured below the gap by 3% on average, while Abbe numbers were about a quarter too high, and absorption near the edge was often only half the measured."}, "notes": ["If p, d or f levels of Bi and Sb form a band edge, spin–orbit coupling mixes them, which can brighten a weak or forbidden transition, though not one that parity forbids.", "The onsets share the error of HSE06's gap. We have no test on such crystals, and in our tests on nine compounds of Pd, Pt or Ir without moments, none an oxide, fluoride or chloride, HSE06 missed the measured gap by 0.3 eV on average, either way.", "The remaining notes are on the crystal's structure and ground state.", "In our tests on compounds of Rh, Ir, Pd, Pt or Au with oxygen or a halogen, the gap in r²SCAN was typically 30 to 50% narrower than HSE06's, which may itself be too wide."], "caution": "Some of these results are doubtful; see the notes after them.", "structure": {"cell": {"a": 5.239, "c": 9.979}, "sites": [["Bi", "2b", 0, 0, 0], ["Pd", "2c", "1/3", "2/3", 0.25], ["Sb", "2d", "2/3", "1/3", 0.25], ["O", "12i", 0.0008, 0.3648, 0.6404]], "relaxed_in": "r²SCAN", "starting_structure": "a calculated one from the Alexandria database"}, "values": {"refractive_index_at_long_wavelengths": 2.51, "electronic_permittivity": 6.31, "refractive_index_at_589_nm": 2.78, "refractive_index_at_589_nm_by_polarisation": {"across c": 2.81, "along c": 2.73}, "birefringence_at_long_wavelengths": 0.09, "birefringence_at_589_nm": 0.079, "abbe_number": null, "onset_of_direct_absorption_at_1_per_μm_eV": 2.5, "onset_above_band_gap_eV": 0.27, "onset_of_direct_absorption_at_10_per_μm_eV": 2.67, "direct_absorption_at_589_nm_per_μm": 0, "efficiency_of_an_ideal_solar_cell_0.5_μm_thick_by_direct_absorption_percent": 11.3}, "ground_state": {"method": "r²SCAN", "program": "dft", "energy_above_hull_meV_per_atom": 0, "magnetic_order": "none"}, "notes_on_the_results": {"notes": ["Every transition is moved up by 0.90 eV, which makes the least direct gap 2.44 eV, as in HSE06. The band gap in HSE06 is 2.23 eV, and without phonons nothing is absorbed between the two.", "The transition across r²SCAN's least direct gap, at M, is weak: its Kane energy 2|p|²/m is 0.04 eV, as a mean over polarisations (0.05 across c and 0.00 along c). The first transition at that point whose mean Kane energy is 1 eV or more lies 2.19 eV higher.", "Up to 9 eV, the mean ε₂, smoothed by 0.1 eV, has peaks of 6.0 at 3.3 eV, 7.8 at 5.5 eV and 4.2 at 7.9 eV.", "The mean index rises by 0.5355 from 656 to 486 nm, for an Abbe number of 3.3, which doesn't count, since the crystal absorbs at or near those wavelengths.", "Sunlight (AM1.5G) offers 10.2 mA/cm² above the band gap of 2.23 eV, of which a film 500 nm thick on a mirror, with no reflection at its front, absorbs 6.4 by direct transitions. With only the radiative loss of a perfect absorber with that gap, a film's efficiency would be 11.3%.", "Spin–orbit coupling, which is left out, narrows the least direct gap by 0.15 eV, and may move the onsets by as much."]}, "run_times": {"this_property": ["HSE06 single point with band energies (18 atoms, 48 k-points, bands at 4 k-points): 31 s on 16 vCPUs (AMD EPYC).", "r²SCAN single point with independent-particle optics (18 atoms, 75 k-points, 147 bands, k·p interpolation between the k-points): 65 s on 4 vCPUs (AMD EPYC).", "r²SCAN single point with independent-particle optics (18 atoms, 75 k-points, 1 k-point for the optics, 36 empty bands): 14 s on 4 vCPUs (AMD EPYC).", "Together these used 14 vCPU-minutes."]}}